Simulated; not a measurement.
{"material": "amorphous Sb₁₈Ge₁₇Te₆₅", "family": "infrared chalcogenide glasses", "design": {"base": "Te", "second": "Ge", "second_percent": 17, "third": "Sb", "third_percent": 18, "fourth": null, "fourth_percent": 0}, "nominal_atomic_percent": {"Ge": 17.0, "Sb": 18.0, "Te": 65.0}, "method": "A learned potential (a NEP) cooled 6 melts of about 100 atoms (starting temperature 1200 K) at 0.7 to 6.3 K/ps, under 0.3 GPa, and another, PET-MAD, annealed them. r²SCAN+rVV10 then relaxed each glass's atoms and volume at 0 K. The melts were cooled under a load, which was chosen to bring six trial glasses near their measured densities. So fast a quench leaves more disorder than a real glass has, and the composition may really crystallise or unmix. The cells were relaxed in r²SCAN+rVV10 at one k-point, without spin, first by VASP and then more tightly by our DFT code, which moved a cell's atoms by up to 1.14 Å. The density, the neighbours, the spectrum and HSE06's levels are our DFT code's, of the cells as it left them. The moduli, the formation energy and any dielectric constant are VASP's, of the cells as VASP had left them. A cell counts as relaxed if no force is over 0.15 eV/Å. A learned potential proposes how the ions follow a strain or a field, and directions in which it slides are pinned. That can leave one cell's modulus a fifth too high. The moduli are Voigt's averages, an upper bound. Neighbours are counted within 0.4 Å of the sum of their covalent radii but not across four-membered rings, and their means are over the atoms. The mean bond length averages each kind of bond's median. The formation energy is from the elements' crystals and molecules, whose runs had their own cutoff and k-meshes, with no correction. The electrons' responses are plain r²SCAN's. The spectrum is our DFT code's, of independent electrons on a 2×2×2 mesh, with the empty bands raised by HSE06's shift. Tauc's line is fitted where α is 100,000 to 400,000 per cm. The index is at 1550 nm, from that spectrum alone. The index leaves out the defects' absorption, below the Tauc gap or under 0.25 eV in r²SCAN. A nearly gapless cell's index can be a fifth from the others'. The gap between a cell's HSE06 levels is left out where its gap at Γ in r²SCAN+rVV10 is under 0.25 eV, as such a cell may have a lower state with spin.", "check_against_measurements": {"summary": "Against measurements on chalcogenide films and glasses, this method's mean error, and its root-mean-square error in a change, were: density 3% low and 4% (32 cases, and 1 with no value); Young's modulus 14% low and 20% (32 cases); index 7% high and 11% (18 cases); dielectric constant κ 4% high and 24% (8 cases, and 2 with no value); Tauc gap 22% low and 29% (27 cases). Over amorphous materials of all sorts, they were 1% high and 2% for 50 bond lengths, and 1% high and 13% for 53 coordination numbers. Between like materials the Tauc gap did no better than predicting no change. There were too few cases to judge dielectric constant κ. No formation energy or thermal conductivity was compared. The check didn't have our DFT code's relaxation, spectra and levels, so the errors with those are untested.", "properties": {"density": {"bar": "met", "least_change_taken_as_resolved": "10%"}, "Young's modulus": {"bar": "missed, with an error in a change of 20%, against a bar of 13% and 44% for predicting no change", "least_change_taken_as_resolved": "22%"}, "refractive index": {"bar": "missed, with an error in a change of 11%, against a bar of 3.5% and 22% for predicting no change", "least_change_taken_as_resolved": "13%"}, "mean bond length": {"bar": "missed, with an error in a change of 2.7% among films, against a bar of 2% and 22% for predicting no change", "least_change_taken_as_resolved": "4%"}, "mean coordination number": {"bar": "missed, with an error in a change of 13% (15% among films), against a bar of 10% and 69% for predicting no change", "least_change_taken_as_resolved": "17%"}}, "failed": {"Tauc gap, between like materials": "an error in a change of 29%, against a bar of 9% and 24% for predicting no change"}}, "density_g_per_cm3": {"mean": 5.687, "standard_error": 0.03, "cells": 6}, "youngs_modulus_gpa": null, "refractive_index": {"mean": 4.777, "standard_error": 0.08, "cells": 6}, "tauc_gap_ev": {"mean": 0.552, "standard_error": 0.063, "cells": 6}, "mean_coordination": {"mean": 2.68, "standard_error": 0.022, "cells": 6}, "mean_bond_length_angstrom": {"mean": 2.798, "standard_error": 0.006, "cells": 6}, "formation_energy_ev_per_atom": {"mean": 0.036, "standard_error": 0.002, "cells": 6}, "reuss_lower_bound_on_youngs_modulus_gpa": null, "neighbours": {"Ge": {"Ge": {"number": 0.196, "median_distance_angstrom": 2.541}, "Sb": {"number": 0.039, "median_distance_angstrom": 2.725}, "Te": {"number": 3.294, "median_distance_angstrom": 2.691}}, "Sb": {"Ge": {"number": 0.037, "median_distance_angstrom": 2.725}, "Sb": {"number": 0.037, "median_distance_angstrom": 2.947}, "Te": {"number": 3.259, "median_distance_angstrom": 2.898}}, "Te": {"Ge": {"number": 0.862, "median_distance_angstrom": 2.691}, "Sb": {"number": 0.903, "median_distance_angstrom": 2.898}, "Te": {"number": 0.513, "median_distance_angstrom": 2.831}}}, "spectrum": {"note": "Near and below the gap it includes the defect states that so fast a quench leaves. There one cell's transition can dominate, and so coarse a mesh can exaggerate it. Points that those lowest transitions dominate are left out.", "photon_energy_ev": [0.1, 1.1, 1.6, 2.1, 2.6, 3.1, 3.6], "epsilon_2": [0.0, 9.766, 15.619, 19.71, 19.877, 17.524, 14.451]}, "each_cells_hse06_gap_between_levels_at_gamma_ev": null, "hse06_shift_of_the_spectrum_ev": 0.262, "each_cells_refractive_index": [4.81, 4.86, 4.906, 4.95, 4.812, 4.419], "notes_on_the_results": {"why_null": "Values of each_cells_hse06_gap_between_levels_at_gamma_ev, youngs_modulus_gpa and reuss_lower_bound_on_youngs_modulus_gpa that aren't known to be sound are left out.", "remarks": ["3 of the 6 melts showed Bragg peaks at first, and ended amorphous only when cooled again, faster.", "Cell 1 gave no response to a field. As VASP had left it, its gap in r²SCAN is under 0.25 eV, which is too narrow for a finite field.", "Cell 2 gave no response to a field. As VASP had left it, its gap in r²SCAN is under 0.25 eV, which is too narrow for a finite field.", "Cell 3 gave no response to a field. As VASP had left it, its gap in r²SCAN is under 0.25 eV, which is too narrow for a finite field.", "Cell 4 gave no response to a field. As VASP had left it, its gap in r²SCAN is under 0.25 eV on the spectrum's finer mesh, which is too narrow for a finite field, and its response is left out.", "HSE06's highest filled and lowest empty levels at Γ may be a defect's.", "HSE06's shift is how much further apart it puts the six levels on each side of the gap, on average, than r²SCAN does.", "Tauc's line is fitted to the cells' mean r²SCAN spectrum of independent electrons, raised by HSE06's shift, where α is 100,000 to 400,000 cm⁻¹.", "The cells that have a spectrum have a mean density of 5.687 g/cm³.", "These cells' mean spectrum absorbs at the index's wavelength (α is about 50,000 cm⁻¹), so that figure is the real part."]}, "run_times": ["melt and quench on a learned NEP in LAMMPS, and an anneal on PET-MAD-S 1.6, 6 runs (100 atoms): 651 to 1,171 s each on 4 vCPUs (AMD EPYC, Intel Xeon).", "r²SCAN+rVV10 relaxation in our DFT code, 6 runs (100 atoms): 130 to 418 s each on 8 vCPUs (AMD EPYC, Intel Xeon).", "r²SCAN optical spectrum and HSE06 levels in our DFT code, 6 runs (100 atoms): 114 to 356 s each on 16 vCPUs (AMD EPYC, Intel Xeon)."]}